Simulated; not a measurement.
{"formula": "Mg3In2S6", "space_group": "R3", "property": "refractive index and optical absorption", "method": {"name": "r²SCAN+rVV10 by independent particles, moved to HSE06's gap, without excitons, local fields, phonons or spin–orbit coupling", "program": "dft", "known_error": "In our tests on 54 crystals with direct gaps over 1.2 eV, it missed the refractive index measured below the gap by 3% on average, while Abbe numbers were about a quarter too high, and absorption near the edge was often only half the measured."}, "notes": ["The onsets share the error of HSE06's gap. In our tests on 150 semiconductors to which it gave 1 to 4 eV, HSE06 missed the measured gap by 0.3 eV on average, and was up to about 1 eV too narrow in ionic ones.", "The remaining notes are on the crystal's structure and ground state.", "The gap in r²SCAN+rVV10 is typically 20 to 30% too narrow, by our tests."], "structure": {"cell": {"a": 6.942, "c": 19.256}, "sites": [["Mg", "9b", 0.0017, 0.321, 0], ["In", "3a", 0, 0, 0.1631], ["In", "3a", 0, 0, 0.5002], ["S", "3a", 0, 0, 0.294], ["S", "3a", 0, 0, 0.6294], ["S", "3a", 0, 0, 0.9594], ["S", "9b", 0.0149, 0.3456, 0.4613]], "relaxed_in": "r²SCAN+rVV10", "starting_structure": "a calculated one, made by putting other elements into a structure from the Materials Project or the Crystallography Open Database and relaxing it with the learned potential PET-OMat"}, "values": {"refractive_index_at_long_wavelengths": 2.14, "electronic_permittivity": 4.57, "refractive_index_at_589_nm": 2.23, "refractive_index_at_589_nm_by_polarisation": {"across c": 2.24, "along c": 2.22}, "birefringence_at_long_wavelengths": 0.017, "birefringence_at_589_nm": 0.021, "abbe_number": null, "onset_of_direct_absorption_at_1_per_μm_eV": 3.18, "onset_above_band_gap_eV": 0.49, "onset_of_direct_absorption_at_10_per_μm_eV": 4.09, "direct_absorption_at_589_nm_per_μm": 0, "efficiency_of_an_ideal_solar_cell_0.5_μm_thick_by_direct_absorption_percent": 5.1}, "ground_state": {"method": "r²SCAN+rVV10", "program": "dft", "energy_above_hull_meV_per_atom": 78, "magnetic_order": "none"}, "notes_on_the_results": {"notes": ["Every transition is moved up by 0.63 eV, which makes the least direct gap 2.69 eV, as in HSE06. That is also its band gap.", "The transition across r²SCAN+rVV10's least direct gap, at Γ, is weak: its Kane energy 2|p|²/m is 0.82 eV, as a mean over polarisations (0.00 across c and 2.5 along c). The first transition at that point whose mean Kane energy is 1 eV or more lies 0.51 eV higher.", "Direct absorption that is under 1 per μm, but can still matter in a thick piece, begins at the least direct gap of 2.69 eV.", "Some polarisation reaches 1 per μm at 2.73 eV, and at 3.20 eV all of them do, a spread of 0.47 eV. By axis, it is first reached at 3.20 eV across c and 2.73 eV along c.", "Up to 10 eV, the mean ε₂, smoothed, has peaks of 4.7 at 5.6 eV and 7.8 at 7.4 eV.", "The mean index rises by 0.0829 from 656 to 486 nm, for an Abbe number of 14.9, which doesn't count, since the crystal absorbs at or near those wavelengths.", "Sunlight (AM1.5G) offers 4.1 mA/cm² above the band gap of 2.69 eV, of which a film 500 nm thick on a mirror, with no reflection at its front, absorbs 2.4. With only the radiative loss of a perfect absorber with that gap, a film's efficiency would be 5.1%."]}, "run_times": {"this_property": ["HSE06 single point with band energies (11 atoms, 50 k-points, bands at 2 k-points): 20 s on 16 vCPUs (AMD EPYC).", "r²SCAN+rVV10 single point with independent-particle optics, 2 runs (11 atoms, 4×4×4 k-mesh): 47 s (1 k-point for the optics, 20 empty bands) and 8.2 min (50 empty bands) on 4 vCPUs (AMD EPYC).", "Together these used 41 vCPU-minutes."]}}